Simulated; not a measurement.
{"formula": "LiCdPS4", "space_group": "I-4", "property": "effective masses", "method": {"name": "r²SCAN without spin–orbit coupling or phonons, as the bare bands' conductivity masses, averaged over each edge's carriers at 300 K", "program": "The DFT code and BoltzTraP2 26.3.1", "known_error": "In our tests against HSE06 with spin–orbit coupling, r²SCAN's mean masses were 8% off for the electrons of 12 semiconductors and 13% off for the holes of nine, which were mostly too light."}, "notes": ["A carrier's mass is the harmonic mean over directions.", "The distance to the next band is the least at one k-point, among the states within 0.1 eV of the edge.", "Coordinates of k are in the reciprocal axes of the conventional cell.", "The remaining notes are on the crystal's structure and ground state.", "The gap in r²SCAN is typically 20 to 30% too narrow, by our tests."], "values": {"electron_mass_mₑ": 1.4, "electron_masses_by_direction_mₑ": {"in the ab plane": 2.3, "along c": 0.79}, "electron_density_of_states_mass_mₑ": 1.6, "effective_density_of_conduction_states_at_300_K_per_cm3": 5.2e+19, "conduction_bottom_at": "zone-boundary point k = (0, 0, 1)", "distance_to_the_next_conduction_band_eV": 0.83, "hole_mass_mₑ": 1.3, "hole_masses_by_direction_mₑ": {"in the ab plane": 1.2, "along c": 1.4}, "hole_density_of_states_mass_mₑ": 1.9, "effective_density_of_valence_states_at_300_K_per_cm3": 6.7e+19, "valence_top_at": "zone-boundary point k = (0.5, 0.5, 0)", "distance_to_the_next_valence_band_eV": 0.38}, "structure": {"cell": {"a": 6.003, "c": 9.154}, "sites": [["Li", "2a", 0, 0, 0], ["Cd", "2b", 0, 0, 0.5], ["P", "2c", 0, 0.5, 0.25], ["S", "8g", 0.2, 0.2839, 0.1367]], "relaxed_in": "r²SCAN", "starting_structure": "a calculated one, made by putting other elements into a structure from the Materials Project or the Crystallography Open Database and relaxing it with the learned potential PET-OMat"}, "ground_state": {"method": "r²SCAN", "program": "dft", "energy_above_hull_meV_per_atom": 0, "magnetic_order": "none"}, "run_times": {"this_property": ["r²SCAN single point with band energies (7 atoms, 4×4×4 k-mesh, bands at 48 k-points): 10 s on 4 vCPUs (Intel Xeon).", "r²SCAN single point with band energies, 4 runs (7 atoms, 4×4×4 k-mesh): from 7 s (bands at 263 k-points) to 12 s (bands at 320 k-points) on 16 vCPUs (Intel Xeon), summing to 39 s.", "BoltzTraP2, band interpolation and Boltzmann transport (7 atoms, 3 bands, 545 irreducible k-points): 5 s on 4 vCPUs (AMD EPYC).", "Together these used 11 vCPU-minutes."]}}